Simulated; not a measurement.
{"formula": "La4SnSbSe2", "space_group": "P2/m", "property": "Mössbauer parameters", "of": {"nucleus": "119Sn"}, "method": {"name": "r²SCAN+rVV10", "program": "dft", "known_error": "In our tests its isomer shifts missed 27 measured ones by 0.12 mm/s on average, and its splittings were typically a quarter off, and too large for tin(II)."}, "notes": ["The parameters are for atoms at rest. Velocities are for the γ ray of 23.87 keV. The splitting has the sign of eQVzz, for the excited level's tabulated quadrupole moment Q of −132 mb (Stone, IAEA, INDC(NDS)-0833, 2021).", "The isomer shift is against CaSnO₃ or SnO₂, from the density at the nucleus by a straight line that is fitted to the measured shifts of 27 sites. How well it ranks similar crystals hasn't been tested.", "Spin–orbit coupling is left out, which can move the gradients at and beside Sn and Sb. In our tests it moved some heavy elements' by next to nothing, and Bi's in Bi₂Se₃ by over half."], "values": {"sites": {"Sn": {"isomer_shift_mm_per_s": 1.99, "quadrupole_splitting_mm_per_s": -0.07, "Vzz_1e21_V_per_m2": 0.78, "asymmetry": 0.43, "Vzz_axis": "at 61° to its shortest bond (to La)"}}}, "structure": {"cell": {"a": 7.694, "b": 4.502, "c": 7.791, "beta": 109.69}, "sites": [["La", "2m", 0.2565, 0, 0.7543], ["La", "2n", 0.2559, 0.5, 0.2502], ["Sn", "1a", 0, 0, 0], ["Sb", "1f", 0, 0.5, 0.5], ["Se", "1e", 0.5, 0.5, 0], ["Se", "1g", 0.5, 0, 0.5]], "relaxed_in": "r²SCAN+rVV10", "starting_structure": "a calculated one from the Alexandria database"}, "ground_state": {"method": "r²SCAN+rVV10", "program": "dft", "energy_above_hull_meV_per_atom": 15, "magnetic_order": "none"}, "notes_on_the_results": {"notes": ["By Löwdin's projections, Sn's valence shell holds 1.38 s and 3.22 p electrons, of which the p orbital along the axis of Vzz holds 1.09 electrons, and the two across it 1.06 each on average. These counts move charge from anions to cations, so they compare only between sites with like neighbours, and to about 0.03 electron. In our tests an imbalance of under 0.2 electron followed the gradient poorly. In a few test crystals an s electron was worth about +3.6 mm/s of shift, and a p electron −0.4."]}, "run_times": {"this_property": ["r²SCAN+rVV10 single point with electric field gradients, 2 runs (8 atoms): 21 s (686 k-points) and 36 s (1,458 k-points) on 16 vCPUs (AMD EPYC).", "r²SCAN+rVV10 single point (8 atoms, 336 k-points): 19 s on 16 vCPUs (AMD EPYC).", "Together these used 20 vCPU-minutes."]}}